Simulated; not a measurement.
{"formula": "Bi2TeSe2", "space_group": "R-3m", "property": "point defect", "of": {"defect": "Te on Se's site"}, "method": {"name": "r²SCAN+rVV10 supercell at one k-point, searched from several starting structures in PBEsol, corrected for its size, and set against HSE06's band edges", "program": "VASP 6.6.1, with our DFT code for the band edges and the permittivity, and pydefect 0.10.1 for the correction", "known_error": "This sort of defect wasn't checked systematically, but donors' levels deeper than 0.1 eV were 0.4 eV from measured ones on average, and anion vacancies' 0.6 eV; formation energies were 0.5 eV off for Schottky and Frenkel pairs, nearly all in halides, and a like calculation of neutral oxygen vacancies was 0.8 eV off."}, "notes": ["Charges from +2 to −2 were calculated, in a supercell of 50 atoms whose images lie 11.2 Å apart. There, at one mean-value k-point, away from Γ, VASP relaxed 14 defect structures with PBEsol, and then, with r²SCAN+rVV10, the best at each charge that the defect held. A relaxation stops, often at its first step in the second functional, once it is predicted to gain under 4 meV more in the first or 8 meV in the second, and that gain is counted. One that runs out of steps may have up to 50 meV left. The size correction (after Kumagai and Oba) uses a static permittivity of 16 to 104 by axis.", "The remaining notes are on the crystal's structure and ground state.", "The ground state's two gaps alone don't show whether spin–orbit coupling has inverted the bands.", "Without spin–orbit coupling, the gap in r²SCAN+rVV10 of a compound of Pb, Bi or Po can be far wider than the real one, as it is in PbTe and Bi₂Te₃.", "With spin–orbit coupling a gap in r²SCAN+rVV10 is usually too narrow, unless the bands are inverted, so it needn't be nearer the real one than the gap without."], "caution": "Some of these results are doubtful; see the notes after them.", "values": {"host_band_gap_eV": 1.19, "stable_charges": [2, 0], "transition_levels": [{"charges": "+2/0", "above_valence_band_eV": 0.08, "below_conduction_band_eV": 1.11}], "formation_energy_with_fermi_level_at_valence_band_top_eV": {"+2": -0.1, "0": 0.06}, "formation_energy_with_fermi_level_in_mid_gap_eV": 0.06, "growth_for_these_energies": {"favours_the_defect": "most", "chemical_potentials_from_elements_at_0_K_eV": {"Te": 0.0, "Se": -0.24}, "in_equilibrium_with": ["the phases into which the crystal would decompose, in its place", "solid Bi₂Te₂Se from the Materials Project"]}}, "structure": {"cell": {"a": 4.236, "c": 29.873}, "sites": [["Bi", "6c", 0, 0, 0.4043], ["Te", "3a", 0, 0, 0], ["Se", "6c", 0, 0, 0.2122]], "relaxed_in": "r²SCAN+rVV10", "starting_structure": "a calculated one from the Materials Project"}, "ground_state": {"method": "r²SCAN+rVV10", "program": "our DFT code", "energy_above_hull_meV_per_atom": 41, "magnetic_order": "none"}, "notes_on_the_results": {"notes": ["Aligned by the mean electrostatic potential, HSE06's valence-band top lies 0.18 eV below r²SCAN+rVV10's, and its conduction-band bottom 0.03 eV above r²SCAN+rVV10's, whose gap is 0.98 eV with the supercell's settings. These values leave out spin–orbit coupling, which narrows the ground state's gap by 0.92 eV. Unless it is said below, a deep level stays put while those edges move, so its depth changes by that edge's shift.", "The level (+2/0) takes more than one electron at once (negative U), and there the charge +1 lies at most 0.08 eV higher (as 0 with a free hole).", "At a charge of 0, it has 3 Bi at 3.04 Å and 3 Se at 3.49 to 3.54 Å, where Se had 3 Bi at 2.87 Å and 3 Se at 3.66 Å. At a charge of +2, it has 1 Se at 2.59 Å and 1 Bi at 3.10 Å, where Se had 3 Bi at 2.87 Å, and lies 0.6 Å off the site.", "These energies put the crystal 41 meV per atom above its competing phases of other formulas, so it is taken as level with them, which narrows the chemical potentials' range or fixes them.", "That near the valence-band top, and at so high a charge, (+2/0) may not lie in the gap at all, given the error of the correction for the cell's size.", "With the Fermi level less than 0.05 eV above the valence-band top its energy is below zero, so it would form until it had pushed the Fermi level back.", "The level (+2/0) lies inside r²SCAN's own valence band, and would leave the gap if it moved with that edge to HSE06's. An electron that might trap itself beside it wasn't sought. Only the nearest neighbours are listed, so longer bonds may be left out.", "The remaining notes are on the crystal's structure and ground state.", "Another structure of this formula, one from the Materials Project in space group R3m, lies 40 meV per atom below the crystal."]}, "run_times": {"this_property": ["Our DFT code, r²SCAN single point, 2 runs (5 atoms): 6 s (81 k-points) and 6 s (338 k-points) on 4 vCPUs (Intel Xeon).", "Our DFT code, r²SCAN single point with band energies, 4 runs (5 atoms): from 5 s (121 k-points, bands at 4 k-points) to 8 s (81 k-points, bands at 59 k-points) on 4 vCPUs, summing to 26 s.", "Our DFT code, HSE06 single point with band energies (5 atoms, 100 k-points, bands at 7 k-points): 65 s on 16 vCPUs (AMD EPYC).", "Our DFT code, r²SCAN DFPT Γ-point phonons, permittivity and Born charges with their ground state (5 atoms, 200 k-points, 1,350-point k-mesh for the density and further k-points of its own for the field's response): 44 s on 16 vCPUs (AMD EPYC).", "pydefect, finite-size charge corrections, 14 runs: 2 to 3 s each on 4 vCPUs, summing to 34 s.", "Its runs, timed or not, include those on the perfect crystal, and any on an element, but not those behind its hull of competing phases."]}}